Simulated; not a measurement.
{"formula": "MgAgAu2", "space_group": "I4/mmm", "property": "orbital make-up of the electronic states", "method": {"name": "r²SCAN, with Löwdin's projections of the states", "program": "our DFT code", "known_error": "In our tests on 61 crystals, our DFT code and VASP agreed within 0.05 eV on a centre and 1 point on a share nine times in ten, but another choice of orbitals often changes a share by 10 to 60% of itself, and typically moves a centre by 0.1 eV, or by 0.3 for an early metal's d and 0.7 for a metal's p."}, "notes": ["Our DFT code projects the states on free atoms' orbitals, made orthogonal by Löwdin's method, and our own script averages over energy, so counts and shares are approximate.", "A shell's centre is the mean energy of the middle 80% of its filled states, over all its element's atoms, and its marks are the means around their 10% and 90% points. Its count includes its share of the bonds, so a formally empty shell has one too.", "Energies are from the Fermi level, and states are counted down to −12 eV. A shell may have gaps between its marks, so its centre is a mean and needn't be a level. Weight in a distant band can pull a mark far out, and the centre too.", "Densities of states are of both spins, and are converged to about 5%, except beside narrow peaks and in dips. Those at the Fermi level are averaged over about 0.1 eV, so beside a steep edge they take in its tail.", "These states are calculated without spin–orbit coupling, which would split Au 5d."], "caution": "Some of these results are doubtful; see the notes after them.", "structure": {"cell": {"a": 4.181, "c": 7.927}, "sites": [["Mg", "2a", 0, 0, 0], ["Ag", "2b", 0, 0, 0.5], ["Au", "4d", 0, 0.5, 0.25]], "relaxed_in": "r²SCAN", "starting_structure": "a calculated one from the Open Quantum Materials Database"}, "values": {"filled_shells": {"Ag 4d": {"electrons_per_atom": 9.9, "centre_eV": -5.01, "lower_mark_eV": -6.4, "upper_mark_eV": -3.3}, "Au 5d": {"electrons_per_atom": 9.8, "centre_eV": -4.73, "lower_mark_eV": -6.3, "upper_mark_eV": -3.2}}, "states_at_the_fermi_level_per_eV_per_atom": 0.26, "mean_states_per_eV_per_atom_in_ranges_from_the_fermi_level": {"−1.5 to 0 eV": 0.26, "−0.3 to 0 eV": 0.27, "0 to 0.3 eV": 0.26, "0 to 1.5 eV": 0.27}, "shares_at_the_fermi_level_percent": {"Au 5d": 13, "Ag 4d": 3, "the rest": 84}, "states_at_the_fermi_level_per_eV_per_atom_of_its_element": {"Ag 4d": 0.036, "Au 5d": 0.067}}, "ground_state": {"method": "r²SCAN", "program": "our DFT code", "energy_above_hull_meV_per_atom": 5, "magnetic_order": "none"}, "notes_on_the_results": {"notes": ["Within 1.5 eV of the Fermi level the density of states, per eV and atom and averaged over about 0.1 eV, is highest (0.30) at −0.70 eV. Within 1.5 eV of the Fermi level it is lowest (0.22) at −1.15 eV.", "The rest of the states lies in shells that aren't named, such as most elements' outer s, or in no orbital, as between the atoms. At the Fermi level it is so large that the named shells are a poor description. Most metals' empty p shells aren't projected on, so their neighbours' counts and shares take in part of that weight."]}, "run_times": {"this_property": ["Our DFT code, r²SCAN single point with density of states (4 atoms, 10×10×10 k-mesh, 18×18×18 k-mesh for the density of states): 26 s on 4 vCPUs (AMD EPYC)."]}}